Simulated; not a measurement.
{"formula": "TlZnRuF6", "space_group": "Imma", "property": "magnetic ground state among collinear orders", "method": {"name": "r²SCAN", "program": "dft", "known_error": "On insulators without a U in our tests, it told rightly whether a magnet has a net moment or is an antiferromagnet in 124 of 135, missed measured ordered moments by 0.4 μB on average, and gave an order to 9 of 22 that really have none. Its competing phases and elements may have used any of our builds. Put on one zero, their energies agreed within 0.13 meV per atom in nine of ten, but about one magnetic run in fifty ended in another state."}, "notes": ["The moments are spins alone, and a site's is that within a sphere whose radius is about 0.4 of its atom's shortest bond. That holds only a third to three quarters of a 4d or 5d ion's spin.", "The values with spin–orbit coupling rest on a further run, with no atom moved and the spins started along c. All the others leave it out.", "The magnetic orders were compared without spin–orbit coupling, which is strong on Ru, and can change which is lowest."], "caution": "Some of these results are doubtful; see the notes after them.", "structure": {"cell": {"a": 7.236, "b": 7.398, "c": 10.476}, "sites": [["Tl", "4e", 0, 0.25, 0.5914], ["Zn", "4c", 0.25, 0.25, 0.25], ["Ru", "4a", 0, 0, 0], ["F", "4e", 0, 0.25, 0.3222], ["F", "4e", 0, 0.25, 0.9194], ["F", "16j", 0.201, 0.0478, 0.1227]], "relaxed_in": "r²SCAN", "starting_structure": "a calculated one from the Alexandria database"}, "values": {"magnetic_order": "antiferromagnetic", "kind_of_order_is_decided_in_this_method": true, "net_moment_μB_per_formula_unit": 0.0, "site_moments_μB": {"Ru": [0.65, -0.65]}, "with_spin_orbit": {"sizes_of_spin_moments_μB": {"Ru": 0.64}}, "without_it_on_the_same_k_points": {"sizes_of_spin_moments_μB": {"Ru": 0.65}}, "list_of_orders": [{"order": "spins opposed in all of the Ru–Ru pairs at 3.70 Å, none at 6.37 Å and none at 7.24 Å", "energy_meV_per_magnetic_atom": -1.5}, {"order": "the ground state's order (spins opposed in all of the Ru–Ru pairs at 3.70 Å, all at 6.37 Å and none at 7.24 Å)", "energy_meV_per_magnetic_atom": -1.4}, {"order": "spins opposed in all of the Ru–Ru pairs at 3.70 Å, half at 6.37 Å and all at 7.24 Å", "energy_meV_per_magnetic_atom": -1.4}, {"order": "spins opposed in half of the Ru–Ru pairs at 3.70 Å, half at 6.37 Å and all at 7.24 Å", "energy_meV_per_magnetic_atom": -0.5}, {"order": "parallel spins", "energy_meV_per_magnetic_atom": 0}]}, "ground_state": {"method": "r²SCAN", "program": "dft", "energy_above_hull_meV_per_atom": 44}, "notes_on_the_results": {"notes": ["By their coarse meshes of k-points, the list's energies can be several meV off.", "Spins are opposed in all of the Ru–Ru pairs at 3.70 Å. The spins form alternating (011) layers, 3.0 Å apart.", "This is the lowest state found from ten collinear starts. The list's distances and energies, per Ru, are from rougher runs with fewer k-points, on the structure relaxed from parallel spins. With the full k-points, and relaxed only where that promised a gain, this state lies 1.4 meV per Ru below parallel spins. Relaxing this order promised next to no gain, so its structure is the one to which the parallel start relaxed. The list leaves out further states, from −0.5 up.", "Without a U, the gap in r²SCAN of a compound with moments on an open d shell can be several times too narrow."]}}